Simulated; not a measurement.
{"formula": "La3Co4Ga4", "space_group": "I-43m", "property": "Bader charges", "method": {"name": "r²SCAN, with Bader's analysis of the density", "program": "our DFT code", "known_error": "In our tests on over 100 crystals, our DFT code's and VASP's mean charges of an element differed by 0.01 e in the median, and by about 0.3 e at most, in perchlorates, where our DFT code's match a calculation with all the electrons."}, "notes": ["A Bader charge is not an oxidation state: in a salt it's usually smaller, and in an alloy it also counts how the atoms share the space.", "Our own script averages the atoms' charges, and gives any maximum of the density on a bond between two like atoms of a non-metal or metalloid to those atoms.", "Electrons between the atoms, as in an electride, count as an atom's unless the density has a maximum there.", "The remaining notes are on the crystal's structure and ground state.", "r²SCAN puts the magnetic metals Cr, Fe and Co too low in energy beside many of their compounds, so one that has been made can seem unstable, most of all where that element is among its competing phases.", "r²SCAN can give a metal moments that are too large, or that the real one lacks, and can choose the wrong order."], "caution": "The crystal's structure or ground state is in some doubt; see the notes after the results.", "structure": {"cell": {"a": 7.493}, "sites": [["La", "6b", 0, 0.5, 0.5], ["Co", "8c", 0.118, 0.118, 0.118], ["Ga", "8c", 0.3015, 0.3015, 0.3015]], "relaxed_in": "r²SCAN", "starting_structure": "a calculated one from the Alexandria database"}, "values": {"mean_charges_e": {"La": 1.32, "Co": -0.44, "Ga": -0.55}, "mean_basin_volumes_Å3": {"La": 22.9, "Co": 15.0, "Ga": 20.4}}, "ground_state": {"method": "r²SCAN", "program": "our DFT code", "energy_above_hull_meV_per_atom": 81, "magnetic_order": "antiferromagnetic"}, "notes_on_the_results": {"notes": ["The remaining notes are on the crystal's structure and ground state.", "In its magnetic order, a distortion strains the crystal by up to 1.5% and shifts atoms by up to 0.06 Å, which is averaged out in the structure that is given."]}, "run_times": {"this_property": ["Our DFT code, r²SCAN single point with Bader charges (22 atoms, 256 k-points, spin-polarised): 2.7 min on 16 vCPUs (AMD EPYC)."]}}